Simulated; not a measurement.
{"title": "A matched pair for the selective deposition of Ru: Ru(dmpd)₂, with BuSH as the inhibitor, on Ru(0001) and on SiO₂", "precursor": "Ru(dmpd)₂ [bis(2,4-dimethylpentadienyl)ruthenium]", "inhibitor": "BuSH [butanethiol]", "co-reactant": "H₂ [hydrogen]", "series": ["Selective deposition: each precursor, after BuSH [butanethiol], on two surfaces. The first is bare Ru(0001), and the second is amorphous SiO₂ with 4.1 OH per nm²", "Selective deposition: Ru(dmpd)₂ [bis(2,4-dimethylpentadienyl)ruthenium], after each inhibitor, on two surfaces. The first is bare Ru(0001), and the second is amorphous SiO₂ with 4.1 OH per nm²"], "method": "Plane-wave PAW DFT, on periodic slabs. Learned potentials quenched any glass and proposed the poses and paths, and r²SCAN+rVV10 refined the lowest, so it gives the structures, bond lengths and charges. The other functionals' energies are single points on those structures, with hybrids only where the slab has a gap. A lower pose or path may exist, and only a few sorts of first reaction were searched. On a layer those were up to three sorts at what is left of the surface, and one attack on the inhibitor.", "known_errors": "Such calculations failed our test of whether they predict a measured selectivity. A kinetic rule, which we fixed beforehand, turned their energies into a call of growth on one surface, on the other, or with no selectivity. It was right for 22 of 50 published cases (44%), where always saying “no selectivity” is right for 25. Of the 25 selective cases it got 6 and had 3 backwards, and it called 9 of the other 25 selective. Where all the functionals agreed it was right for 19 of 38. On 24 further cases it got 11, as does that same guess. This tests the slabs, the energies and that rule together, and says nothing of any one energy's accuracy. The simpler comparisons of rates that are given here weren't tested themselves, and neither they nor the methods' agreement should be read as a forecast of whether or where a film grows. Each surface is one small, ideal patch, which is taken to stay as it is. A rate is that of the most reactive site that was found, however scarce, so a face with few such sites can seem as reactive as one with many. Steps, grain boundaries, dirt, later reactions, the precursor's decomposition in the gas and the growth of nuclei are left out, so a ratio of first steps' rates isn't a film's selectivity. This method's transition states missed our check against measurements: r²SCAN+rVV10 put 18 of 19, mostly of small molecules on silicon and metals, lower against the gas than experiments do, and was off by 0.38 eV on average (76% of their mean size, or 3.7 decades in a rate at 250 °C), and rev-vdW-DF2 by 0.30 eV (59%). A second check judged r²SCAN+rVV10's mean errors by pass marks that we fixed beforehand. Its measurements are mostly of small molecules, and its desorptions mostly of weakly bound ones, near 200 K. The 55 free-energy barriers to desorption from metals were 22% off, mostly too high, which passes, but is no better than guessing one value for all (rev-vdW-DF2 was 30% off, mostly too low, and misses). Without Au and Ag r²SCAN+rVV10's error is 32%, which would miss. The 31 on bare oxides and graphite were 18% off, which passes (rev-vdW-DF2 was 29% off, and misses). The 20 prefactors of desorption were 1.5 decades off, mostly too high, which only just passes, but is no better than guessing one value for all. The 16 free-energy barriers to a first reaction on metals were 26% off, mostly too low, which misses (rev-vdW-DF2 was 26% off, mostly too low, and misses). The 14 free-energy barriers to a layer's decomposition on metals were 51% off, mostly too high, which misses, and is no better than guessing one value for all (rev-vdW-DF2 was 50% off, and misses). The worst was four times too high, in a perfect layer that left its fragments no free site, and 3 more layers gave no value. The 10 chances that a precursor reacts at a collision were 4.2 decades off, too high in 8, which misses, and is no better than guessing one value for all (rev-vdW-DF2 was 4.0 decades off, too high in 8, and misses). About half of those references are our estimates from the dose that saturates a face, whereas the calculation is for its best site. The 12 chances that H₂ or CH₄ reacts at a collision with a metal were 1.6 decades off, too high in 12, which passes (rev-vdW-DF2 was 1.0 decades off, too high in 10, and passes). The 43 full layers' densities were 27% off, which misses. On metals the outcome was right for 42 of 43 molecules that react on heating, and 18 of 27 that leave whole, which misses. Another 5 of its slowest cases hadn't ended. No rate was checked for a precursor of Mo, Ru or Hf, on a native oxide, or for any precursor on a layer. The SiO₂ slab isn't in its lowest form. The values here count from the slab as it was prepared, unless they say otherwise.", "definitions": "Energies are electronic ones, in eV, with no zero-point term. A binding energy, a top and a reaction energy count from the surface and the molecule apart, and are negative where they lie lower. A reaction's top is its highest saddle, or what stands in for one, and its products may lie higher still. Its barrier is that top above the whole molecule's bound state, as it's given. No barrier was searched between that state and the gas or a path's start, so the desorption barrier is taken as the binding's size. A reaction's values are those of the site where its path was followed, and its product may lie lower at another. A table of the fastest reaction's rates takes each method's own fastest at each temperature. But on a layer each reaction's way in from the gas was followed too, and gives the top where it's the harder step. A layer's loss counts from the intact layer, with any co-reactant apart. It's that of one of the better-held molecules, so a weaker one may go sooner, and the last ones later. A method that has no value for it is given r²SCAN+rVV10's in the fates. Those and the uptakes are a freshly dosed layer's, before any co-reactant. A star marks what is bound to the surface, and ·H a molecule or ligand that has taken up a hydrogen.", "rates": {"about": "Rates are by transition-state theory, from each named method's energies on r²SCAN+rVV10's structures, with a value for each temperature. The spread is the range of the methods' logarithms. rev-vdW-DF2 and optB88-vdW are close kin, so their agreement shows little. Gases are ideal, with their translation, rigid rotation, symmetry number and spin. Calculated vibrations are r²SCAN+rVV10's harmonic ones, of the whole molecule and of the surface's light atoms that it engages. A small imaginary one counts as real, and any under 50 cm⁻¹ is raised to that. Estimated vibrations come from a rule of ours, which turns a gas's rigid motions into soft vibrations and is fitted to calculated ones, so their prefactors are only typical ones. On 919 calculated states, most of them outside that fit, it misses the free energy's thermal part by 12% on average (about 13-fold in a rate at 280 °C), and by far more with bulky ligands, so it's shifted to match a like calculated state where there is one. For a bulky precursor that is bonded or reacting on an insulator's layer, that shift instead comes from fits of ours to how tightly its structure is held, made on about 4,000 calculated states. With each face left out in turn, they miss those states' thermal part by 5% on average (about threefold in a rate at 250 °C). They're less sure in the most crowded states, and at a top that is no saddle. On a conductor's layer the same fits are used, and are less sure, since they were made on insulators. They're corrected there by half of their mean miss on the clean face, for that precursor or else for others. Every site is taken to cover 0.2 nm², to match the calculated one, to ignore its neighbours and to trap each molecule that strikes it while it's empty. Desorption follows from that by detailed balance. “At once” marks a constant over kT/h, about 10¹³ s⁻¹, where this theory fails and no spread is given. A reaction's rate is how fast an unreacted site is converted for good, if that were its only reaction. A product can fall back until its by-product leaves, or until a further step uses it up, which is assumed to take a second. Only the time that a site spends unreacted is counted, so a rate can exceed that step's. A layer's group that leaves as a molecule counts as lost only once it's in the gas. An H atom that splits off an arriving molecule on a metal is assumed not to return. The rate includes the wait for a molecule, so it can't exceed the collisions, and methods that all reach that limit may still differ on the barrier. Tunnelling, other conformers and a weakly bound molecule's free gliding are left out, so the spread isn't the whole error. These are single steps on an ideal face, and not rates of growth.", "celsius": [150, 250, 350], "pressures_Pa": {"precursor": 10, "inhibitor": 100, "co-reactant": 100}}, "surfaces": {"Ru(0001)": {"is": "bare Ru(0001)", "work_function_eV": {"r²SCAN+rVV10": 5.15}}, "SiO₂": {"is": "amorphous SiO₂ with 4.1 OH per nm²", "note": "This is one patch of 1.5 nm² of one glass, whose sites differ from each other and from other patches'. It has strained small rings, and hollows about 5 Å deep.", "slab's_band_edges_from_the_vacuum_eV": {"r²SCAN+rVV10": {"highest_filled": -8.15, "lowest_empty": -1.93}, "HSE06-D3(BJ)": {"highest_filled": -9.09, "lowest_empty": -1.75}}}}, "precursor_on_the_clean_surfaces": {"Ru(0001)": {"cell": "1.01 nm², 64 atoms before the gas, 3×3 k-points and 510 eV", "doubts": ["Some of these results are doubtful; see the notes after them."], "whole_molecule": {"held_by": "3 bonds between its Ru and the face's Ru and 8 bonds between its C and the face's Ru", "shortest_distances_Å": {"its Ru to the face's Ru": 2.62, "its C to the face's Ru": 2.16}, "its_most_stretched_bond": "Ru–C, by 91%", "bader_charge_of_the_bound_molecule_e": -0.93, "binding_energy_eV": {"r²SCAN+rVV10": -3.71, "rev-vdW-DF2": -3.01, "optB88-vdW": -2.71, "spread": "1.00 eV (27%)"}, "vibrations": "calculated", "desorption": {"log10_prefactor_per_second_at_250_C": 19.7, "log10_rate_constant_per_second": {"r²SCAN+rVV10": [-27.1, -18.2, -12.1], "rev-vdW-DF2": [-18.8, -11.4, -6.5], "optB88-vdW": [-15.1, -8.5, -4.0], "spread": [12.0, 9.7, 8.1]}}}, "fastest_reaction_by_r²SCAN+rVV10_at_250_C": {"equation": "Ru(dmpd)₂ → C₁₄H₂₁Ru* + H*, by C–H scission", "doubts": ["Some of these results are doubtful; see the notes after them."], "sort": "scission of one of its C–H bonds", "lengths_at_its_top_Å": {"C–H, parting": 1.42}, "bader_charge_of_the_gas's_atoms_at_its_end_e": -1.31, "reaction_energy_eV": {"r²SCAN+rVV10": -4.45, "rev-vdW-DF2": -3.7, "optB88-vdW": -3.37, "spread": "1.08 eV (24%)"}, "vibrations": "calculated", "notes_on_the_results": {"doubts": ["On its path the molecule comes near its periodic image, so the values include that contact.", "Its reaction energy is that of a lower form of the product, to which no way was calculated."]}}, "notes_on_the_results": {"doubts": ["The bound molecule comes within 2.5 Å of its periodic image, so its energy includes that contact.", "The bound molecule has a bond far longer than in the gas (Ru–C, by 91%), so it's only loosely called whole. Its binding, and the barriers that count from it, are those of a molecule that has already opened or partly come apart."]}}, "SiO₂": {"cell": "1.45 nm², 101 atoms before the gas, 1×1 k-points and 540 eV", "whole_molecule": {"held_by": "no bond or hydrogen bond, going by distances", "shortest_distances_Å": {"its Ru to the face's H": 2.83}, "bader_charge_of_the_bound_molecule_e": 0.08, "binding_energy_eV": {"r²SCAN+rVV10": -1.28, "rev-vdW-DF2": -1.14, "optB88-vdW": -1.51, "HSE06-D3(BJ)": -1.37, "ωB97M-V": -1.39, "spread": "0.37 eV (29%)"}, "vibrations": "calculated", "desorption": {"log10_prefactor_per_second_at_250_C": 18.0, "log10_rate_constant_per_second": {"r²SCAN+rVV10": [4.3, 6.9, 8.7], "rev-vdW-DF2": [5.9, 8.2, 9.8], "optB88-vdW": [1.6, 4.7, 6.8], "HSE06-D3(BJ)": [3.2, 6.0, 7.9], "ωB97M-V": [2.9, 5.8, 7.8], "spread": [4.3, 3.5, 3.0]}}}, "fastest_reaction_by_r²SCAN+rVV10_at_250_C": {"equation": "O–H* + Ru(dmpd)₂ → O–Ru(dmpd)* + Hdmpd", "doubts": ["Its top is the highest structure on the lowest way through all that DFT's search calculated, and may be no true saddle.", "Some of these results are doubtful; see the notes after them."], "sort": "exchange of its dmpd with the face's O–H", "lengths_at_its_top_Å": {"O–H, parting": 1.35, "H–C, forming": 1.41, "Ru–O, forming": 3.38}, "reaction_energy_with_the_by_product_in_the_gas_eV": {"r²SCAN+rVV10": 0.94, "rev-vdW-DF2": 0.92, "optB88-vdW": 0.64, "HSE06-D3(BJ)": 0.78, "ωB97M-V": 0.88, "spread": "0.30 eV (32%)"}, "desorption_barrier_of_the_by_product_eV": {"r²SCAN+rVV10": 1.68, "rev-vdW-DF2": 1.51, "optB88-vdW": 1.65, "HSE06-D3(BJ)": 1.41, "ωB97M-V": 1.55, "spread": "0.27 eV (16%)"}, "vibrations": "calculated", "log10_prefactor_per_second_at_250_C": 12.4, "notes_on_the_results": {"doubts": ["An approximate top stands in for its transition state, so its rate is rough.", "Its rate has the by-product leave before the product takes its settled form. If the two go together, the reaction may last more readily than its rate says, by up to 1.1 decades in r²SCAN+rVV10 at 250 °C."]}}}}, "inhibitor_on_the_clean_surfaces": {"Ru(0001)": {"cell": "1.01 nm², 64 atoms before the gas, 3×3 k-points and 510 eV", "whole_molecule": {"held_by": "2 bonds between its S and the face's Ru", "shortest_distances_Å": {"its S to the face's Ru": 2.3}, "bader_charge_of_the_bound_molecule_e": -0.01, "binding_energy_eV": {"r²SCAN+rVV10": -2.08, "rev-vdW-DF2": -1.77, "optB88-vdW": -1.71, "spread": "0.37 eV (18%)"}, "vibrations": "calculated", "desorption": {"log10_prefactor_per_second_at_250_C": 18.3, "log10_rate_constant_per_second": {"r²SCAN+rVV10": [-5.8, -1.2, 1.9], "rev-vdW-DF2": [-2.1, 1.8, 4.5], "optB88-vdW": [-1.4, 2.4, 4.9], "spread": [4.4, 3.6, 3.0]}}}, "fastest_reaction_by_r²SCAN+rVV10_at_250_C": {"equation": "BuSH → SBu* + H*, by S–H scission", "sort": "scission of its S–H bond", "lengths_at_its_top_Å": {"S–H, parting": 1.4}, "bader_charge_of_the_gas's_atoms_at_its_end_e": -0.54, "vibrations": "calculated", "log10_prefactor_per_second_at_250_C": 12.3}, "other_reactions": [{"equation": "BuSH → C₄H₉S* + H*, by C–H scission", "doubts": ["Some of these results are doubtful; see the notes after them."], "notes_on_the_results": {"doubts": ["Its reaction energy is that of a lower form of the product, to which no way was calculated."]}}]}, "SiO₂": {"cell": "1.45 nm², 101 atoms before the gas, 1×1 k-points and 540 eV", "whole_molecule": {"held_by": "2 hydrogen bonds between its S and the face's H", "shortest_distances_Å": {"its S to the face's H": 2.17}, "bader_charge_of_the_bound_molecule_e": 0.09, "binding_energy_eV": {"r²SCAN+rVV10": -0.94, "rev-vdW-DF2": -0.9, "optB88-vdW": -1.14, "HSE06-D3(BJ)": -1.03, "ωB97M-V": -0.94, "spread": "0.24 eV (26%)"}, "vibrations": "calculated", "desorption": {"log10_prefactor_per_second_at_250_C": 17.4, "log10_rate_constant_per_second": {"r²SCAN+rVV10": [7.6, 9.5, 10.8], "rev-vdW-DF2": [8.1, 9.9, 11.1], "optB88-vdW": [5.2, 7.5, 9.1], "HSE06-D3(BJ)": [6.5, 8.6, 10.0], "ωB97M-V": [7.6, 9.5, 10.8], "spread": [2.9, 2.4, 2.0]}}}, "fastest_reaction_by_r²SCAN+rVV10_at_250_C": {"equation": "OH* + BuSH → SBu* + H₂O", "sort": "condensation of its S–H with the face's O–H group", "lengths_at_its_top_Å": {"S–H, parting": 1.68, "Si–O, parting": 1.74, "H–O, forming": 1.16, "Si–S, forming": 2.47}, "desorption_barrier_of_the_by_product_eV": {"r²SCAN+rVV10": 0.2, "rev-vdW-DF2": 0.06, "optB88-vdW": 0.13, "HSE06-D3(BJ)": 0.06, "ωB97M-V": 0.17, "spread": "0.14 eV (70%)"}, "vibrations": "calculated", "log10_prefactor_per_second_at_250_C": 11.9}, "other_reactions": [{"equation": "BuSH → SBu* + H*, by S–H scission, opening one of the face's Si–O bonds", "notes_on_the_results": {"doubts": ["At 250 °C its product mostly falls back.", "A path with a saddle 0.12 eV lower was passed over, for its poorer product or its other stages."]}}]}}, "inhibitor_layers": {"Ru(0001)": {"form": "a layer of C₄H₉S from BuSH, held by S–Ru bonds (BuSH → C₄H₉S* + ½ H₂)", "molecules_in_the_cell": 9, "molecules_per_nm2": 5.7, "height_Å": 7.7, "bonds_to_the_face": {"S–Ru": {"for_each_molecule": 2.8, "mean_Å": 2.37}}, "share_of_the_face_hidden_from_above": 0.99, "widest_opening_from_above_Å": 0.2, "widest_opening_with_one_missing_Å": 2.3, "energy_of_adding_the_first_eV": {"r²SCAN+rVV10": -2.93, "rev-vdW-DF2": -2.64, "optB88-vdW": -2.6, "spread": "0.33 eV (11%)"}, "loss_by_heat": {"equation": "C₄H₉S* → C₄H₉* + S*", "doubts": ["Some of these results are doubtful; see the notes after them."], "reaction_energy_eV": {"r²SCAN+rVV10": 0.16, "rev-vdW-DF2": 0.11, "optB88-vdW": 0.09, "spread": "0.07 eV (44%)"}, "vibrations": "calculated and estimated", "log10_rate_of_crossing_its_top_per_molecule_per_second": {"r²SCAN+rVV10": [4.7, 6.3, 7.4], "rev-vdW-DF2": [5.4, 6.8, 7.8], "optB88-vdW": [5.0, 6.5, 7.6], "spread": [0.7, 0.5, 0.4]}, "notes_on_the_results": {"doubts": ["By r²SCAN+rVV10 at 250 °C its product mostly falls back, so its rate of crossing is an upper limit on its decomposing by this path.", "In C₄H₉S* → C₄H₉* + S* nothing was followed to the gas. Its products were reached by no joined path, and may still lie far above their lowest places. So the molecule may decompose nearly as fast as it crosses that top.", "Its reaction energy is that of a lower form of the product, to which no way was calculated.", "The layer is crowded, in that its weakest molecule gains 1.0 eV less than a lone one in r²SCAN+rVV10. Any one molecule's loss can relieve that, so a fast loss may only thin the layer.", "Some states of C₄H₉S* → C₄H₈ + SH* were found at another of the layer's molecules than its first path, so the atoms that are listed for those may be a bystander's."]}}, "loss_by_H₂": {"equation": "C₄H₉S* + H₂ → BuSH + H*", "doubts": ["Some of these results are doubtful; see the notes after them."], "note": "In r²SCAN+rVV10 its top is crossed far faster than this, and the rate is set by the escape of what leaves.", "reaction_energy_with_the_by_product_adsorbed_eV": {"r²SCAN+rVV10": 0.46, "rev-vdW-DF2": 0.58, "optB88-vdW": 0.65, "spread": "0.19 eV (41%)"}, "reaction_energy_with_the_by_product_in_the_gas_eV": {"r²SCAN+rVV10": 1.57, "rev-vdW-DF2": 1.49, "optB88-vdW": 1.74, "spread": "0.25 eV (16%)"}, "vibrations": "calculated", "log10_rate_per_molecule_per_second": {"r²SCAN+rVV10": [-9.5, -5.2, -2.9], "rev-vdW-DF2": [-7.8, -4.5, -2.4], "optB88-vdW": [-10.8, -6.9, -4.3], "spread": [3.0, 2.4, 1.9]}, "notes_on_the_results": {"doubts": ["Another proposed path, which might be lower, came to nothing in DFT.", "A stretch of its way has no located saddle, and a higher one may lie there.", "Its saddle is very loose, or another motion's.", "This is of H₂'s binding. No bound state of the whole molecule was found.", "The layer is crowded, in that its weakest molecule gains 1.0 eV less than a lone one in r²SCAN+rVV10. Any one molecule's loss can relieve that, so a fast loss may only thin the layer."]}}}, "SiO₂": {"form": "a layer of C₄H₉S from BuSH, held by S–Si bonds, in place of some of the face's OH (BuSH + OH* → C₄H₉S* + H₂O)", "molecules_in_the_cell": 5, "molecules_per_nm2": 3.4, "height_Å": 3.5, "bonds_to_the_face": {"S–Si": {"for_each_molecule": 1.0, "mean_Å": 2.11}}, "share_of_the_face_hidden_from_above": 0.94, "widest_opening_from_above_Å": 1.6, "widest_opening_with_one_missing_Å": 2.4, "face's_protons_left_in_the_cell": {"O–H": 1}, "energy_of_adding_the_first_eV": {"r²SCAN+rVV10": 0.24, "rev-vdW-DF2": 0.19, "optB88-vdW": 0.06, "HSE06-D3(BJ)": 0.06, "ωB97M-V": 0.2, "spread": "0.18 eV (75%)"}, "notes_on_the_results": {"doubts": ["By r²SCAN+rVV10 this form wouldn't be taken up in 100 s at 100 Pa and then stay for a second, between 100 and 300 °C, so the layer may not form.", "At 200 °C, with the inhibitor at 100 Pa and what it gives off at 0.1 Pa, this layer's free energy is about 1.7 eV a cell above that of the clean face, by r²SCAN+rVV10 and a lone molecule's thermal terms. So it would fill only with more of the inhibitor, or less of that gas."]}}}, "precursor_on_a_full_layer": {"Ru(0001)": {"note": "These take the layer as given, though r²SCAN+rVV10 doesn't show it to stay at 150 or 250 or 350 °C.", "whole_molecule": {"held_by": "no bond or hydrogen bond, going by distances", "shortest_distances_Å": {"its H to an inhibitor's H": 2.2}, "height_of_its_Ru_above_the_undisturbed_layer's_highest_heavy_atom_Å": 3.6, "bader_charge_of_the_bound_molecule_e": 0.02, "binding_energy_eV": {"r²SCAN+rVV10": -0.55, "rev-vdW-DF2": -0.48, "optB88-vdW": -0.73, "spread": "0.25 eV (45%)"}, "vibrations": "estimated", "desorption": {"log10_rate_constant_per_second": {"r²SCAN+rVV10": ["at once", "at once", "at once"], "rev-vdW-DF2": ["at once", "at once", "at once"], "optB88-vdW": [11.6, "at once", "at once"]}}}}, "SiO₂": "It wasn't calculated, since this layer isn't shown to stay at any of these temperatures, by any of the methods."}, "precursor_on_a_layer_with_one_molecule_missing": {"Ru(0001)": {"note": "These take the layer as given, though r²SCAN+rVV10 doesn't show it to stay at 150 or 250 or 350 °C.", "whole_molecule": {"held_by": "no bond or hydrogen bond, going by distances", "shortest_distances_Å": {"its H to an inhibitor's H": 2.09}, "height_of_its_Ru_above_the_undisturbed_layer's_highest_heavy_atom_Å": 2.2, "bader_charge_of_the_bound_molecule_e": 0.01, "binding_energy_eV": {"r²SCAN+rVV10": -0.68, "rev-vdW-DF2": -0.58, "optB88-vdW": -0.87, "spread": "0.29 eV (43%)"}, "vibrations": "estimated", "desorption": {"log10_rate_constant_per_second": {"r²SCAN+rVV10": [12.2, "at once", "at once"], "rev-vdW-DF2": ["at once", "at once", "at once"], "optB88-vdW": [9.9, 11.6, 12.8]}}}, "fastest_reaction_by_r²SCAN+rVV10_at_250_C": {"equation": "Ru(dmpd)₂ → C₁₄H₂₁Ru* + H*, by C–H scission", "doubts": ["Some of these results are doubtful; see the notes after them."], "sort": "scission of one of its C–H bonds", "lengths_at_its_top_Å": {"C–H, parting": 1.77}, "reaction_energy_eV": {"r²SCAN+rVV10": 0.53, "rev-vdW-DF2": 0.68, "optB88-vdW": 0.4, "spread": "0.28 eV (53%)"}, "vibrations": "estimated", "log10_prefactor_per_second_at_250_C": 12.6, "notes_on_the_results": {"doubts": ["Its saddle wasn't followed down to the reactants and the products.", "Its product has a RuC₁₄H₂₁ with no bond to the face or the layer. Whether that would stay wasn't calculated."]}}}, "SiO₂": "It wasn't calculated, since this layer isn't shown to stay at any of these temperatures, by any of the methods."}, "comparison": {"about": "These are calculated steps on ideal slabs, and no forecast of whether or where a film grows, even where the methods agree. A rule that we built on such steps called 22 of 50 published cases of selective deposition rightly (44%), where always saying “no selectivity” gets 25. What follows comes from the same states as the rates above. The precursor's uptake is how often an empty site gains it for at least a second. Where the bound molecule stays that long, every collision is assumed to count, less any that a calculated saddle before that state turns back. Otherwise it's the collisions times the chance of its likeliest reaction that leaves its central atom there. It has a range where a product can fall back or carry that atom off, or where the whole molecule, if it ignored its neighbours, would fill most sites but leaves within a second, as the further step that uses that state up takes a second or no time. Where r²SCAN+rVV10 has a by-product leave within that second, its calculated exit is the further step, and gives no range. By our own criterion the inhibitor stays where a lone molecule takes the layer's form within 100 s at 100 Pa, and then can't return to the gas within a second. A form that loses an H to a metal, or an acidic one to a bare metallic nitride's N or a metal's adsorbed O (whose hop to the metal is assumed), stays instead unless it's over 0.2 eV uphill in free energy, with that H adsorbed or gone as H₂ at 0.1 Pa, and always where we lack the H's energy. The layer is then taken to be complete, unless heat removes one of its molecules, or takes one over the top of a scission on a metal (other than a β hydrogen's), within a second, which may only thin it, and the precursor then has no rate. Nor has it where a form that wouldn't last crosses such a top, or loses one of two fragments other than H, sooner than it returns to the gas. Otherwise, where no form stays the surface is taken to be clean, though a few molecules may still break there, and where only another form does, whose layer wasn't calculated, the precursor has no rate. A layer is full by our own cut-off on what a further molecule gains, and a missing molecule's site is as it was before the inhibitor came. Further bonds, cross-links and reactions of a molecule's leftover ligands are left out, and only a few sorts of loss were searched. A form that has given off a by-product is assumed not to return, though on a hydroxylated oxide it might, by taking a neighbouring OH's proton.", "the_inhibitor's_fate": {"Ru(0001)": {"r²SCAN+rVV10": ["thins or decomposes", "thins or decomposes", "thins or decomposes"], "rev-vdW-DF2": ["thins or decomposes", "thins or decomposes", "thins or decomposes"], "optB88-vdW": ["thins or decomposes", "thins or decomposes", "thins or decomposes"]}, "SiO₂": {"r²SCAN+rVV10": ["reacts too slowly to stay", "reacts too slowly to stay", "reacts too slowly to stay"], "rev-vdW-DF2": ["reacts too slowly to stay", "reacts too slowly to stay", "reacts too slowly to stay"], "optB88-vdW": ["reacts too slowly to stay", "reacts too slowly to stay", "reacts too slowly to stay"], "HSE06-D3(BJ)": ["reacts too slowly to stay", "reacts too slowly to stay", "reacts too slowly to stay"], "ωB97M-V": ["reacts too slowly to stay", "reacts too slowly to stay", "reacts too slowly to stay"]}}, "log10_of_the_precursor's_uptake_on_Ru(0001)_over_that_on_SiO₂": {"without the inhibitor": {"r²SCAN+rVV10": [9.6, 7.4, 5.9], "rev-vdW-DF2": [9.4, 7.2, 5.8], "optB88-vdW": ["0.0 to 6.0", 4.5, 3.5], "spread": [9.6, 2.9, 2.4]}}, "at_250_C": {"the inhibitor": "By r²SCAN+rVV10, on Ru(0001) the inhibitor thins or decomposes, and on SiO₂ it reacts too slowly to stay. On Ru(0001) heat breaks up a better-held molecule of the layer in very roughly 10^-6 s (C₄H₉S* → C₄H₉* + S*, +0.2 eV), though its fragments may rejoin. What that leaves can differ from the calculated gap.", "without the inhibitor": "By r²SCAN+rVV10, on Ru(0001) the precursor binds by 3.7 eV and stays, and is assumed to be taken up at every collision, which is an upper limit, as any barrier on its way in is left out. On Ru(0001) its bound state already has a bond far longer than in the gas, and so is partly reacted. On SiO₂ the precursor is taken up by reacting (O–H* + Ru(dmpd)₂ → O–Ru(dmpd)* + Hdmpd), at very roughly 10^-3 s⁻¹. On SiO₂ the top is approximate, so the rate is rough. On SiO₂ that reaction may have an easier way than the one that is given, so the rate may be too low. Its calculated uptake is at least tenfold faster on Ru(0001) by all 3 methods."}}, "run_times": {"about": "Measured hours of all the calculations that this pair draws on, most of which other records share. A card is a GPU.", "programs": ["dft", "dft", "PET-MAD-S 1.6.0", "dft-python", "simple-dftd3 1.7"], "r²SCAN+rVV10": {"core_hours": 2142.96, "card_hours": 0.18}, "rev-vdW-DF2": {"core_hours": 211.14}, "optB88-vdW": {"core_hours": 252.74}, "HSE06-D3(BJ)": {"core_hours": 0.42, "card_hours": 0.13}, "ωB97M-V": {"core_hours": 1.01, "card_hours": 0.25}, "searches, and other runs": {"core_hours": 855.36, "card_hours": 0.27}}}